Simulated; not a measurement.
{"formula": "K3Ag3HgBr8", "space_group": "R-3m", "property": "orbital make-up of the electronic states", "method": {"name": "r²SCAN+rVV10, with Löwdin's projections of the states", "program": "our DFT code", "known_error": "In our tests on 61 crystals, our DFT code and VASP agreed within 0.05 eV on a centre and 1 point on a share nine times in ten, but another choice of orbitals often changes a share by 10 to 60% of itself, and typically moves a centre by 0.1 eV, or by 0.3 for an early metal's d and 0.7 for a metal's p."}, "notes": ["Our DFT code projects the states on free atoms' orbitals, made orthogonal by Löwdin's method, and our own script averages over energy, so counts and shares are approximate.", "A shell's centre is the mean energy of the middle 80% of its filled states, over all its element's atoms, and its marks are the means around their 10% and 90% points. Its count includes its share of the bonds, so a formally empty shell has one too.", "Energies are from the valence-band top, and states are counted down to −12 eV, or −17 for K 3p, Hg 5d and Br 4p. A shell may have gaps between its marks, so its centre is a mean and needn't be a level. Weight in a distant band can pull a mark far out, and the centre too.", "The shares of the highest filled and the lowest empty state are means over any states that are degenerate with them. Those within 0.3 eV can differ, since a flatter band nearby can outweigh that state.", "These states are calculated without spin–orbit coupling, which would split Br 4p and Hg 5d.", "The remaining notes are on the crystal's structure and ground state.", "r²SCAN+rVV10 puts Cu's and Ag's filled d levels too high, so such a compound's gap is typically 1 to 2 eV too narrow, and can close."], "caution": "Some of these results are doubtful; see the notes after them.", "structure": {"cell": {"a": 8.423, "c": 21.917}, "sites": [["K", "9d", 0.5, 0, 0.5], ["Ag", "9e", 0.5, 0, 0], ["Hg", "3a", 0, 0, 0], ["Br", "6c", 0, 0, 0.2618], ["Br", "18h", 0.1648, 0.8352, 0.0701]], "relaxed_in": "r²SCAN+rVV10", "starting_structure": "a calculated one from the Alexandria database"}, "values": {"filled_shells": {"K 3p": {"electrons_per_atom": 6.0, "centre_eV": -12.73, "lower_mark_eV": -12.9, "upper_mark_eV": -12.6}, "Ag 4d": {"electrons_per_atom": 9.9, "centre_eV": -1.84, "lower_mark_eV": -3.1, "upper_mark_eV": -0.3}, "Hg 5d": {"electrons_per_atom": 10.0, "centre_eV": -5.97, "lower_mark_eV": -6.1, "upper_mark_eV": -5.0}, "Br 4p": {"electrons_per_atom": 5.6, "centre_eV": -2.1, "lower_mark_eV": -3.5, "upper_mark_eV": -0.4}}, "shares_within_0.3_eV_of_the_valence_band_top_percent": {"Br 4p": 56, "Ag 4d": 42, "the rest": 2}, "shares_within_0.3_eV_of_the_conduction_band_bottom_percent": {"Br 4p": 35, "Ag 4d": 1, "the rest": 63}, "shares_of_the_highest_filled_state_percent": {"Br 4p": 60, "Ag 4d": 39, "the rest": 1}, "shares_of_the_lowest_empty_state_percent": {"Br 4p": 31, "Ag 4d": 2, "the rest": 67}}, "ground_state": {"method": "r²SCAN+rVV10", "program": "our DFT code", "energy_above_hull_meV_per_atom": 41, "magnetic_order": "none"}, "notes_on_the_results": {"notes": ["The highest energy at which K 3p holds most of the states is −12.53 eV, and the next band begins 6.35 eV above that.", "The rest of the states lies in shells that aren't named, such as most elements' outer s, or in no orbital, as between the atoms. At the conduction-band bottom it is so large that the named shells are a poor description. Most metals' empty p shells aren't projected on, so their neighbours' counts and shares take in part of that weight.", "The remaining notes are on the crystal's structure and ground state.", "The crystal's relaxation began in space group C2/m with 15 atoms in the primitive cell, and ended within 0.03 Å of the higher symmetry of space group R-3m."]}, "run_times": {"this_property": ["Our DFT code, r²SCAN+rVV10 single point with density of states (15 atoms, 4×4×4 k-mesh, 648-point k-mesh for the density of states): 1.7 min on 16 vCPUs (Intel Xeon)."]}}